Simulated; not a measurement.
{"property": "how strain changes a hop's barrier", "host": "zinc-blende InP", "formula": "InP", "defect": "Ca on a site of In paired with a vacancy of In", "symbol": "Ca_In–v_In", "method": "Plane-wave PAW DFT, in a supercell of 256 sites with one k-point away from Γ, Gaussian smearing of 0.01 eV and no symmetry, at 0 K and without vibrations, dispersion or spin–orbit coupling. The starts are the lowest form and the highest saddle of the lowest path for long-range travel that a search with elastic bands had found in r²SCAN, without strain and with an older build. That path keeps the vacancy within 5.8 Å of the guest. r²SCAN relaxed the atoms to 0.005 eV/Å without strain, and to 0.01 at each strain of the series. The saddle, to twice those forces, came from a minimum-mode search that tested its curvature and order once but not its ends, and was mostly followed by relaxations across that mode and our own Newton steps along it. HSE06 and PBEsol each moved the atoms again, without strain. Each method has its own lattice and elastic constants, and its cutoff's middle is 450 eV in r²SCAN, 390 eV in HSE06 and 390 eV in PBEsol. Each relaxed cell was searched for lower electronic states. A strained one starts from the unstrained structure and magnetic order, so another form may come lower under strain. Dipoles come from the stress less the perfect supercell's, averaged over the defect's own symmetry. Charged formation energies have Kumagai and Oba's correction, with r²SCAN's static permittivity and its slope in the strain. Their dipoles take the band edge's own slope, in place of the program's estimated offset. A barrier is a plain difference of energies.", "known_error": "This kind missed its check against measurements. The main methods missed five measured migration volumes, all small, by 93% of their mean size on average. Only one was in a host with a gap, germanium, where r²SCAN has the right sign but over twice the size. No saddle's anisotropy was checked. A migration volume can depend on the supercell's size, mostly in oxides and Ge. In r²SCAN a larger supercell changed 13 of 77 migration volumes by over 10% and 0.5 Å³, with a median of 19% among those. Ten of them were among the 32 in oxides, and two among the five in Ge.", "definitions": "Strain and stress are positive in tension. The conventional cell's a lies along x and its b in the plane of x and y, and tensors are listed as xx, yy, zz, yz, xz and xy. The elastic dipole is minus the formation energy's slope in the strain, with the atoms' chemical potentials fixed. The relaxation volume is that energy's slope in the pressure, where 1 Å³ is 6.24 meV/GPa. It's the crystal's change of volume at a fixed number of sites. An atom's listed neighbours are only its nearest, and may leave out bonds that are over about a tenth longer. So these volumes and the series leave out the new site that a vacancy's atom may take elsewhere, which its formation volume and enthalpy would include. A charged defect's values depend on where its electrons go, and have the Fermi level tied to the valence band's top unless they name the conduction band. Where a strain splits either edge, dipoles and slopes take its mean. The barrier is the saddle's energy over the lowest form's, which needn't lie beside it, and leaves out the defect's formation. The migration dipole is the saddle's less the mean over the lowest form's orientations, and a positive migration volume means that pressure raises the barrier. Under biaxial strain the crystal is a film on the named plane with a free face, and under uniaxial stress a bar along the named direction with free sides, both by linear elasticity. Slopes are for the printed orientation under each equivalent plane or direction. The series takes at each sign the one that lowers the energy most, as if the defect could turn, and does so for the form and the saddle separately, so it gives the easiest copy of this hop, which needn't be enough for long-range travel. The barrier's slopes hold only while a strain splits the lowest form's orientations by less than kT.", "notes": ["The guest and the vacancy have formal charges of one sign, so the pair may not stay together.", "Another saddle on the path lay within 0.15 eV of this one, and could become the highest under strain.", "This charge needn't be the stable one at a given Fermi level.", "In r²SCAN the correction for the charge's images gives +6 Å³ of the relaxation volume of the lowest form, which is less sure for that.", "In r²SCAN the correction for the charge's images gives +6 Å³ of the relaxation volume of the saddle, which is less sure for that."], "host_crystal": {"space_group": "F-43m", "a_b_c_Å": {"r²SCAN": [5.907, 5.907, 5.907], "HSE06": [5.902, 5.902, 5.902], "PBEsol": [5.878, 5.878, 5.878]}, "volume_per_atom_Å3": {"r²SCAN": 25.76, "HSE06": 25.7, "PBEsol": 25.39}, "bulk_modulus_GPa": {"r²SCAN": 68, "HSE06": 69, "PBEsol": 67}, "elastic_constants_in_r²SCAN_GPa": {"C11": 98, "C12": 53, "C44": 46}, "band_gap_eV": {"r²SCAN": 1.03, "HSE06": 1.36, "PBEsol": 0.57}, "gap_under_pressure_meV_per_GPa": {"r²SCAN": 85.5, "HSE06": 88.5, "PBEsol": 80.2}}, "lowest_form": {"charge": -4, "net_spin_μB": 0, "structure_in_r²SCAN": {"point_group_within_0.04_Å": "m", "in_words": "One Ca has 4 P at 2.72 to 2.80 Å, and lies 0.34 Å from a site of In, which in the perfect crystal has 4 neighbours at a mean 2.56 Å. A site of In, which in the perfect crystal has 4 neighbours at a mean 2.56 Å, is empty, with 4 P at 2.10 to 2.28 Å from its middle. The host's other largest moves are P by 0.59 Å and P by 0.31 Å.", "nearest_atoms_Å": ["Ca -1.36 -1.36 -0.05", "P 0.30 0.30 -1.43", "P 2.66 2.66 -1.24", "P 0.03 2.65 1.38", "P 2.65 0.03 1.38", "P -3.12 -0.03 1.61", "P -0.03 -3.12 1.61", "P -3.07 -3.07 -1.45"]}, "Bader_charges_and_volumes_in_r²SCAN": "Ca +1.44 e and 15.2 Å³; the perfect host's In +0.98 e and 21.6 Å³; the perfect host's P -0.98 e and 30.0 Å³", "elastic_dipole_eV": {"r²SCAN": [-3.5, -3.5, -2.0, -0.3, -0.3, -0.9], "HSE06": [-2.9, -2.9, -1.4, -0.3, -0.3, -0.9], "PBEsol": [-7.4, -7.4, -6.0, -0.3, -0.3, -0.9]}, "relaxation_volume_Å3": {"r²SCAN": -7.0, "HSE06": -5.5, "PBEsol": -16.6}, "relaxation_volume_with_the_Fermi_level_at_the_conduction_band_Å3": {"r²SCAN": -61.8, "HSE06": -62.3, "PBEsol": -68.0}}, "saddle": {"charge": -4, "net_spin_μB": 0, "structure_in_r²SCAN": {"point_group_within_0.04_Å": "1", "in_words": "One Ca has 4 P at 2.69 to 2.78 Å and 1 In at 3.36 Å, and lies 0.38 Å from a site of In, which in the perfect crystal has 4 neighbours at a mean 2.56 Å. One In lies between the sites, with 1 P at 2.46 Å, 3 P at 2.69 to 2.93 Å and 1 Ca at 3.36 Å. A site of In, which in the perfect crystal has 4 neighbours at a mean 2.56 Å, is empty, with 1 P at 2.08 Å, 2 P at 2.25 to 2.39 Å and 1 P at 3.32 Å from its middle. A site of In, which in the perfect crystal has 4 neighbours at a mean 2.56 Å, is empty, with 2 P at 2.27 to 2.28 Å and 2 P at 2.48 to 2.56 Å from its middle. The host's other largest moves are P by 0.77 Å, P by 0.49 Å, P by 0.37 Å and P by 0.31 Å.", "nearest_atoms_Å": ["In 0.33 0.14 0.53", "Ca -2.21 -0.98 -1.37", "P -0.18 0.67 -2.31", "P 2.28 3.20 -2.31", "P 2.23 -2.38 3.22", "P 2.75 -0.08 0.92", "P -0.48 3.12 0.43", "P -0.56 0.47 3.15", "P -0.57 -2.38 0.32", "P -3.71 -2.74 -2.74", "P -3.54 0.54 0.54"]}, "Bader_charges_and_volumes_in_r²SCAN": "Ca +1.41 e and 14.8 Å³; In +0.99 e and 21.1 Å³", "elastic_dipole_eV": {"r²SCAN": [-0.8, -6.2, -7.7, 3.8, -0.8, 0.4], "HSE06": [-0.2, -6.0, -7.4, 3.8, -0.7, 0.2], "PBEsol": [-4.7, -9.7, -11.2, 3.8, -0.7, 0.8]}, "relaxation_volume_Å3": {"r²SCAN": -11.6, "HSE06": -10.5, "PBEsol": -20.5}, "relaxation_volume_with_the_Fermi_level_at_the_conduction_band_Å3": {"r²SCAN": -66.3, "HSE06": -67.3, "PBEsol": -71.9}}, "hop": {"largest_moves_between_its_ends": "In by (0.0, 2.8, -2.8) Å", "barrier_eV": {"r²SCAN": 1.71, "HSE06": 1.79, "PBEsol": 1.56}, "migration_dipole_eV": {"r²SCAN": [2.2, -3.2, -4.7, 3.8, -0.8, 0.4], "HSE06": [2.2, -3.6, -5.0, 3.8, -0.7, 0.2], "PBEsol": [2.2, -2.8, -4.3, 3.8, -0.7, 0.8]}, "migration_volume_Å3": {"r²SCAN": -4.5, "HSE06": -4.9, "PBEsol": -3.9}, "slopes_of_the_barrier": {"meV_per_%_of_biaxial_strain": {"(0 0 1)": {"r²SCAN": -41, "HSE06": -39, "PBEsol": -41}, "(0 1 0)": {"r²SCAN": -10, "HSE06": -11, "PBEsol": -11}, "(1 0 0)": {"r²SCAN": 103, "HSE06": 109, "PBEsol": 96}}, "meV_per_%_of_strain_under_uniaxial_stress": {"[1 1 0]": {"r²SCAN": -24, "HSE06": -21, "PBEsol": -28}, "[1 -1 0]": {"r²SCAN": -16, "HSE06": -18, "PBEsol": -13}, "[1 0 -1]": {"r²SCAN": -13, "HSE06": -13, "PBEsol": -13}, "[0 1 1]": {"r²SCAN": 13, "HSE06": 16, "PBEsol": 9}, "[0 1 -1]": {"r²SCAN": 90, "HSE06": 93, "PBEsol": 86}, "[1 0 1]": {"r²SCAN": 3, "HSE06": 2, "PBEsol": 2}}}, "classical_rates_with_an_assumed_prefactor_of_1e13_per_s": {"at_400_°C": {"log10_of_hops_per_s": {"r²SCAN": 0.2, "HSE06": -0.4, "PBEsol": 1.3}, "factor_at_1_GPa_of_pressure": {"r²SCAN": 1.6, "HSE06": 1.7, "PBEsol": 1.5}, "range_of_the_methods_in_decades": 1.7}}}, "agreement_of_the_methods": "Each of the defect's volumes and slopes has 3 methods. Of the 13 that aren't close to zero, they agree on every sign, and their range is a median 13% of the largest size.", "series_in_r²SCAN": {"hydrostatic_pressure": {"volume_change_%": [-1.5, 0.0, 1.5], "pressure_GPa": [1.06, 0.0, -0.99], "lowest_form": {"mean_distance_from_Ca_to_its_4_nearest_P_Å": [2.748, 2.761, 2.774], "mean_distance_from_an_empty_site_of_In_to_its_neighbours_Å": [2.179, 2.225, 2.272]}, "saddle": {"mean_distance_from_Ca_to_its_4_nearest_P_Å": [2.735, 2.746, 2.756], "mean_distance_from_an_empty_site_of_In_to_its_neighbours_less_any_that_has_left_its_site_Å": [2.429, 2.454, 2.481]}, "barrier_eV": [1.685, 1.714, 1.743]}, "biaxial_strain_on_(0 0 1)_unless_another_is_named": {"strain_%": [-2.0, -1.0, 0.0, 1.0, 2.0], "stress_GPa": [-1.98, -0.96, 0.0, 0.9, 1.75], "volume_change_per_unit_strain": 0.91, "lowest_form": {"plane": ["(0 0 1)", "(0 0 1)", null, "(0 1 0)", "(0 1 0)"], "mean_distance_from_Ca_to_its_4_nearest_P_Å": [2.749, 2.754, 2.761, 2.769, 2.779], "mean_distance_from_an_empty_site_of_In_to_its_neighbours_Å": [2.187, 2.206, 2.225, 2.258, 2.292]}, "saddle": {"plane": ["(1 0 0)", "(1 0 0)", null, "(0 0 1)", "(0 0 1)"], "mean_distance_from_Ca_to_its_4_nearest_P_Å": [2.734, 2.741, 2.746, 2.756, 2.764], "mean_distance_from_an_empty_site_of_In_to_its_neighbours_less_any_that_has_left_its_site_Å": [2.429, 2.439, 2.454, 2.462, 2.478]}, "barrier_eV": [1.554, 1.632, 1.714, 1.678, 1.632]}, "uniaxial_stress_along_[1 1 0]_unless_another_is_named": {"strain_%": [-1.0, 0.0, 1.0], "stress_GPa": [-0.94, 0.0, 0.91], "volume_change_per_unit_strain": 0.45, "lowest_form": {"direction": ["[1 1 0]", null, "[1 0 -1]"], "mean_distance_from_Ca_to_its_4_nearest_P_Å": [2.758, 2.761, 2.766], "mean_distance_from_an_empty_site_of_In_to_its_neighbours_Å": [2.219, 2.225, 2.243]}, "saddle": {"direction": ["[0 1 -1]", null, "[1 1 0]"], "mean_distance_from_Ca_to_its_4_nearest_P_Å": [2.744, 2.746, 2.753], "mean_distance_from_an_empty_site_of_In_to_its_neighbours_less_any_that_has_left_its_site_Å": [2.446, 2.454, 2.454]}, "barrier_eV": [1.643, 1.714, 1.699]}}, "run_times": ["r²SCAN relaxation and search for lower states of the perfect supercell, in the DFT code (256 atoms): 167 s on 32 vCPUs (AMD EPYC).", "r²SCAN relaxation and search for lower states, in the DFT code (255 atoms): 331 s on 32 vCPUs (AMD EPYC 9755).", "r²SCAN relaxations and searches for lower states under strain of the perfect supercell, in the DFT code, 7 runs (256 atoms): 262 to 556 s each on 32 vCPUs (AMD EPYC).", "r²SCAN relaxations and searches for lower states under strain, in the DFT code (255 atoms): 2,650 s on 32 vCPUs (AMD EPYC 9755).", "r²SCAN saddle search and search for lower states, in the DFT code (255 atoms): 1,651 s on 32 vCPUs (AMD EPYC 9755).", "r²SCAN saddle searches and searches for lower states under strain, in the DFT code (255 atoms): 5,167 s on 32 vCPUs (Intel Xeon 6975P-C).", "HSE06 relaxation and search for lower states of the perfect supercell, in the DFT code (256 atoms): 72 s on one H200.", "HSE06 relaxation and search for lower states, in the DFT code (255 atoms): 78 s on one H100.", "HSE06 saddle search and search for lower states, in the DFT code (255 atoms): 96 s on one H100.", "PBEsol relaxation and search for lower states of the perfect supercell, in the DFT code (256 atoms): 129 s on 32 vCPUs (AMD EPYC).", "PBEsol relaxation and search for lower states, in the DFT code (255 atoms): 223 s on 32 vCPUs (AMD EPYC 9755).", "PBEsol saddle search and search for lower states, in the DFT code (255 atoms): 243 s on 32 vCPUs (AMD EPYC 9755)."]}